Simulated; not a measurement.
{"formula": "Th2SbON", "space_group": "I-4m2", "property": "effective masses", "method": {"name": "r²SCAN without spin–orbit coupling or phonons, as the bare bands' conductivity masses, averaged over each edge's carriers at 300 K", "program": "Our DFT code and BoltzTraP2 26.3.1", "known_error": "We have no test on the bands of thorium, whose masses depend strongly on the functional."}, "notes": ["A carrier's mass is the harmonic mean over directions.", "The distance to the next band is the least at one k-point, among the states within 0.1 eV of the edge.", "In reality an actinide's 5f bands are much changed by spin–orbit coupling and by correlation, which are left out, so the figures for any edge that is made of them are only a rough guide.", "Coordinates of k are in the reciprocal axes of the conventional cell.", "The remaining notes are on the crystal's structure and ground state.", "With spin–orbit coupling a gap in r²SCAN is usually too narrow, so it needn't be nearer the real one than the gap without."], "caution": "Some of these results are doubtful; see the notes after them.", "structure": {"cell": {"a": 4.051, "c": 12.916}, "sites": [["Th", "4e", 0, 0, 0.3449], ["Sb", "2a", 0, 0, 0], ["O", "2c", 0, 0.5, 0.25], ["N", "2d", 0, 0.5, 0.75]], "relaxed_in": "r²SCAN", "starting_structure": "a calculated one from the Alexandria database"}, "values": {"electron_mass_mₑ": 0.66, "electron_masses_by_direction_mₑ": {"in the ab plane": 0.53, "along c": 1.4}, "electron_density_of_states_mass_mₑ": 0.86, "effective_density_of_conduction_states_at_300_K_per_cm3": 2e+19, "conduction_bottom_at": "Γ", "distance_to_the_next_conduction_band_eV": 0.09, "hole_mass_mₑ": 0.33, "hole_masses_by_direction_mₑ": {"in the ab plane": 0.24, "along c": 1.4}, "hole_density_of_states_mass_mₑ": 2.4, "effective_density_of_valence_states_at_300_K_per_cm3": 9.4e+19, "valence_top_at": "near k = (0.15, 0, 0)", "distance_to_the_next_valence_band_eV": 0.0}, "ground_state": {"method": "r²SCAN", "program": "our DFT code", "energy_above_hull_meV_per_atom": 8, "magnetic_order": "none"}, "repeats": [{"of": "a calculation of effective masses", "report": ["Carrier masses, on the structure that our DFT code relaxed, by BoltzTraP2 on VASP's bands in r²SCAN without spin–orbit coupling, whose gap is 0.79 eV. They are averaged over the carriers in all of a band edge's valleys at 300 K, with one relaxation time. Below, k is in the reciprocal axes of the conventional cell.", "Electrons, whose edge lies at Γ: 0.54 mₑ in the ab plane and 1.37 along c, with a harmonic mean of 0.67. Their density-of-states mass, with all bands and valleys, is 0.83 mₑ. At the edge's own wavevector, the next band lies 0.65 eV higher. Among the states within 0.1 eV of the edge, that vertical distance falls to about 0.09 eV.", "Holes, whose edge lies at a point near k = (0.16, 0, 0): 0.24 mₑ in the ab plane and 1.39 along c, with a harmonic mean of 0.33. Their density-of-states mass, with all bands and valleys, is 2.39 mₑ. At the edge's own wavevector, the next band lies 1.05 eV lower. Among the states within 0.1 eV of the edge, that vertical distance falls to zero.", "Each run chooses its own uniform k-mesh, which here has 512 points, so part of any difference from another run may be the mesh's.", "In reality an actinide's 5f bands are much changed by spin–orbit coupling and by correlation, which are left out, so the figures for any edge that is made of them are only a rough guide."], "run_times": {"this_calculation": ["BoltzTraP2, band interpolation and Boltzmann transport (5 atoms, 4 bands, 723 irreducible k-points): 29 s on 4 vCPUs (Intel Xeon)."]}}], "notes_on_the_results": {"notes": ["The valence band comes within 0.02 eV of its top at Γ too.", "HSE06 puts a band edge in another valley, so the masses may differ from these.", "The remaining notes are on the crystal's structure and ground state.", "The crystal lies 8 meV per atom above another structure of this formula, one from our own calculations in space group Cmme.", "Without spin–orbit coupling, a narrow gap in r²SCAN of a compound of Sb, Te, Hg or Tl can be too wide as well as too narrow."]}, "run_times": {"this_property": ["Our DFT code, r²SCAN single point with band energies, 7 runs (5 atoms, 243 k-points): from 13 s (bands at 1 k-point) to 31 s (bands at 320 k-points) on 4 vCPUs (Intel Xeon), summing to 2.5 min.", "BoltzTraP2, band interpolation and Boltzmann transport (5 atoms, 4 bands, 716 irreducible k-points): 28 s on 4 vCPUs (Intel Xeon).", "Together these used 12 vCPU-minutes."]}}